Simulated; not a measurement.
{"material": "amorphous Zr₉₄Sc₆ oxide", "nominal_atomic_percent": {"O": 66.33, "Sc": 2.02, "Zr": 31.65}, "how_its_cells_were_made": "The learned potential PET-MAD-S 1.6 cooled 6 melts of about 101 atoms (starting temperature 3600 to 4100 K) at 79 to 270 K/ps, with its pressure corrected to DFT's, to 45% of their starting temperature, and then to 300 K in a few ps. VASP, in r²SCAN+rVV10 without spin, then relaxed each glass's atoms and volume at 0 K. Springs kept the hot anions from pairing. So fast a quench leaves more disorder than a real glass has, and the composition may really crystallise or unmix.", "cell": "Number 3 of 6. One cell's values scatter about the glass's.", "atoms_in_the_cell": {"O": 67, "Sc": 2, "Zr": 32}, "structure": {"method": "A learned potential's quench, last relaxed in r²SCAN+rVV10 by our DFT code.", "cubic_cell_side_angstrom": 10.808, "positions_angstrom": {"O": [[0.81, 1.14, 7.01], [3.74, 3.07, 4.76], [10.64, 0.23, 3.34], [3.07, 4.13, 7.49], [7.84, 7.14, 9.86], [0.57, 3.67, 7.68], [4.82, 7.32, 1.66], [4.73, 0.43, 4.63], [4.92, 6.41, 7.61], [1.71, 7.35, 5.62], [10.77, 8.4, 3.71], [5.49, 7.67, 9.81], [0.54, 2.56, 2.12], [2.33, 6.56, 8.38], [5.72, 2.51, 1.54], [7.64, 2.51, 10.67], [9.76, 5.56, 3.13], [7.37, 4.27, 8.15], [2.54, 9.78, 8.81], [8.29, 0.37, 1.93], [2.43, 10.28, 5.52], [6.24, 4.04, 3.63], [9.13, 7.73, 1.1], [1.27, 5.14, 2.35], [7.35, 7.53, 7.44], [3.22, 2.14, 2.24], [5.0, 2.33, 9.68], [5.47, 0.02, 2.22], [3.9, 8.5, 6.48], [0.2, 9.88, 1.25], [7.05, 5.87, 2.24], [7.04, 1.37, 4.26], [5.94, 4.89, 10.61], [4.27, 6.24, 5.08], [9.51, 1.22, 5.49], [1.67, 4.72, 5.14], [2.39, 0.05, 0.39], [0.86, 7.23, 0.39], [6.83, 6.44, 4.81], [8.84, 3.9, 5.57], [5.16, 9.68, 8.22], [2.51, 2.7, 10.08], [8.81, 4.99, 0.44], [3.84, 4.79, 2.35], [3.21, 5.17, 10.62], [3.38, 1.36, 7.45], [5.02, 8.38, 4.06], [2.38, 7.24, 3.1], [9.77, 6.63, 5.61], [8.67, 3.33, 2.61], [7.0, 9.44, 0.27], [7.37, 8.53, 2.68], [9.67, 5.94, 8.26], [2.7, 10.0, 2.86], [1.38, 1.98, 4.58], [3.04, 8.28, 0.0], [0.33, 4.77, 10.47], [6.35, 9.66, 5.87], [10.61, 9.52, 6.65], [8.83, 2.01, 7.91], [4.79, 10.78, 10.61], [0.19, 0.24, 9.75], [7.19, 0.42, 9.41], [8.43, 10.09, 4.36], [8.41, 9.88, 7.65], [10.36, 8.34, 9.12], [6.16, 1.33, 7.02]], "Sc": [[4.11, 3.45, 0.46], [4.01, 9.69, 1.27]], "Zr": [[6.92, 9.23, 9.05], [1.89, 4.48, 9.21], [10.39, 4.26, 1.58], [2.9, 5.91, 6.48], [0.52, 6.53, 4.14], [6.44, 9.94, 3.74], [3.74, 8.12, 8.79], [6.68, 0.72, 0.59], [4.37, 10.68, 6.49], [5.77, 7.61, 6.05], [8.97, 1.47, 3.5], [3.0, 8.59, 4.49], [9.44, 9.23, 2.49], [5.09, 2.17, 3.58], [10.14, 0.33, 8.11], [9.39, 4.04, 7.42], [2.07, 2.67, 6.41], [5.2, 6.02, 3.28], [1.47, 0.62, 2.07], [3.36, 0.89, 9.51], [1.06, 9.22, 10.35], [0.52, 10.81, 5.29], [9.9, 6.6, 10.31], [9.49, 7.8, 7.19], [6.79, 2.34, 8.73], [2.68, 6.55, 1.22], [2.22, 3.54, 3.39], [6.44, 5.95, 8.92], [6.95, 7.52, 0.95], [8.1, 5.05, 4.15], [7.74, 0.43, 6.15], [7.16, 4.0, 1.2]]}}, "density": {"method": "The volume that VASP's r²SCAN+rVV10 gave after the learned potential's quench.", "known_error": "It was 4% from the measured density (root mean square) in 45 oxide glasses and dense films.", "g_per_cm3": 5.37}, "thermal_conductivity": {"method": "Calculated by the harmonic theory of Allen and Feldman, in r²SCAN+rVV10 without spin, by our plane-wave PAW DFT code. That relaxed the cell's atoms again at its volume, to 0.003 eV/Å, and found its force constants by perturbation theory, at 500 eV and Γ. They were interpolated to 4×4×4 wavevectors, with the long-ranged forces of the Born charges. A mode's diffusivity sums its couplings to the others by the heat flux, and we gave that sum's delta function a Gaussian's standard deviation of 1.1 meV, which is four spacings of the lower half of the modes. The modes have Bose–Einstein statistics, and the structure is frozen at every temperature. Anharmonicity, the long free paths of sound waves, any electrons' heat and a film's interfaces are left out.", "known_error": "It usually reads low, and it failed its check on films. For about 55 bulk oxide glasses at room temperature, it gave a median 0.8 of the measured value, and 0.65 to 1.1 for eight in ten. About a quarter of those were measured as diffusivities, which we multiplied by our own heat capacities. For 19 oxide and nitride films the median was 0.8 too, but that range was 0.5 to 1.6, and it predicted the changes between one laboratory's films no better than assuming none. In–Zn and In–Ga–Zn oxides read 0.45 to 0.75, and no oxide of Hf or Zr could be checked. Other temperatures are nearly unchecked, and the cold values can be much lower still, as Si₃N₄'s was at 100 K.", "at_300_k_w_per_m_k": 1.06, "along_x_y_and_z_at_300_k_w_per_m_k": [1.03, 1.07, 1.08], "by_temperature_w_per_m_k": {"100 K": 0.501, "150 K": 0.72, "200 K": 0.876, "250 K": 0.984, "300 K": 1.06, "400 K": 1.15, "500 K": 1.2, "600 K": 1.23}}, "dielectric_response": {"method": "Perturbation theory in r²SCAN+rVV10 by our DFT code, on a shifted 2×2×2 mesh, with the ions' part from the harmonic modes at Γ. One soft mode can dominate that part in a cell.", "known_error": "These weren't themselves checked against measurements. In 356 oxide cells both constants were a median 2% above those of a method in VASP, whose static constant erred by about 25% against measured oxides. That one was 1.6 to 1.8 times too high for five of nine films with much La or Zr, and only 0.4 to 0.6 of the four highest measured constants, those of Nb₂O₅, SrTa₂O₆, LaLuO₃ and a bismuth borate.", "electronic_dielectric_constant": 4.71, "static_dielectric_constant": 24.1, "mean_born_charges_e": {"O": -2.59, "Sc": 3.74, "Zr": 5.19}}, "notes_on_the_results": {"remarks": ["1 of the 6 melts showed Bragg peaks at first, and ended amorphous only when cooled again, faster."]}, "run_times": ["r²SCAN+rVV10 relaxation, perturbation theory with a field and Allen–Feldman sums in our DFT code (101 atoms): 597 s on 16 vCPUs (AMD EPYC)."]}